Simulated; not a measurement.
{"formula": "Tl3Pu2SbSe6", "space_group": "C2/m", "property": "altermagnetism and spin splitting", "method": {"name": "r²SCAN+rVV10", "program": "dft", "known_error": "Its classing of a given order agreed with a second analysis for all 137 antiferromagnets in our tests, so it is as sure as the calculated order and structure."}, "notes": ["These values belong to the calculated collinear order, which may well not be the real one, and another order would have others.", "The values leave out spin–orbit coupling.", "The remaining notes are on the crystal's structure and ground state.", "A partly filled 5f shell has several states in r²SCAN, and a calculation can end in one that is up to 0.1 eV per atom above the lowest, with another gap and another ranking of the magnetic orders.", "The moments on plutonium are the spins alone, without the orbital moment, which opposes the spin and is usually as large or larger. The real moments on plutonium, and their order, may be quite different, or they may vanish. With five 5f electrons plutonium's real moment is about 1 μB at most, and with six it is zero, so a larger spin here doesn't mean a larger real moment.", "r²SCAN puts the filled 5f levels of plutonium too high and the empty ones too low, so the real gap may be much wider than r²SCAN's.", "The ground state's band edges weren't searched for again with spin–orbit coupling, so its gap with that may be too wide. The ground state's two gaps alone don't show whether spin–orbit coupling has inverted the bands.", "With spin–orbit coupling a gap in r²SCAN+rVV10 is usually too narrow, unless the bands are inverted, so it needn't be nearer the real one than the gap without.", "r²SCAN+rVV10 can choose the wrong magnetic order, or give one to a crystal that really has none."], "values": {"is_altermagnet": false, "largest_spin_moment_within_a_sphere_μB": 4.83}, "structure": {"cell": {"a": 7.3, "b": 12.817, "c": 7.94, "beta": 108.24}, "sites": [["Tl", "2a", 0, 0, 0], ["Tl", "4g", 0, 0.3301, 0], ["Pu", "4h", 0, 0.1661, 0.5], ["Sb", "2d", 0, 0.5, 0.5], ["Se", "4i", 0.2402, 0, 0.7116], ["Se", "8j", 0.2337, 0.3359, 0.7076]], "relaxed_in": "r²SCAN+rVV10", "starting_structure": "a calculated one from the Alexandria database"}, "ground_state": {"method": "r²SCAN+rVV10", "program": "dft", "energy_above_hull_meV_per_atom": 4, "magnetic_order": "antiferromagnetic"}, "notes_on_the_results": {"notes": ["In the calculated order, spins are parallel out to 4.24 Å, and opposed in all of the Pu–Pu pairs at 4.26 Å. The real crystal's pattern can be another.", "It isn't an altermagnet, since a translation takes one spin's atoms to the other's, which makes the two spins' bands the same at every k-point. None of the orders that were searched is one."]}}